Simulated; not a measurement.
{"formula": "BiSbTe3", "space_group": "P2/m", "property": "a dopant's or impurity's charge states, levels and formation energy", "of": {"defect": "Ni on Sb's site"}, "series": ["Guests on Sb's site in BiSbTe3 (P2/m)", "Ni on Sb's site in different crystals"], "results": {"r²SCAN+rVV10": {"method": {"name": "r²SCAN+rVV10 supercell at one k-point, searched from several starting structures in PBEsol, corrected for its size, and set against HSE06's band edges, with the energies of the states that are stable or nearly so from a larger supercell of 100 atoms at four k-points", "program": "VASP 6.6.1 for the supercells and the alignment of the band edges, and our DFT code for the host's permittivities, gap in HSE06 and competing phases, with our own scripts for the search, the relaxations and the size correction", "known_error": "As it's run here, against 45 measured levels of 3d metals on a site (19 in Si or Ge), this method was 0.21 eV off on average, or 17% of the gap (101% at worst), and mostly too high, where guessing mid-gap is 24% off. Any that it didn't find in the gap (8) count as at its edge. That missed our pass mark, since it often mistook the change from one guest to another. As it's run here, 30 levels of 3d metals were 0.19 eV from measured ones on average, or 22% of their mean depth, and mostly too high. Any that it didn't find in the gap (1) count as at its edge. For impurities of all sorts it missed our pass mark in Ge, since it lacked over a fifth of the levels and it often mistook the change from one guest to another: 29 levels were 24% of the gap off on average, and mostly too high. The tests of the method as it's run here weren't blind: the calculation, and our rules for which values count, were refined after results on those cases had been seen, though nothing was fitted to them. With earlier builds and no larger supercell, a blind test passed our mark on 28 levels of Ti to Cu, nearly all in tetrahedral semiconductors, whose depths were 0.18 eV from measured ones on average (21% of the mean depth), though both in gaps of over 3.5 eV were 0.8 eV too high. Formation energies were checked only for 8 interstitial 3d metals in Si, and were 0.43 eV (16%) from measured ones on average, and mostly too low.", "formation_energies": "They are VASP's, all lowered by 0.01 eV, which is our DFT code's difference from it on single points at a charge of −1, each with its own elements. That is because VASP's PAW files here are lighter."}, "values": {"host_band_gap_in_HSE06_eV": 0.6, "stable_charges": [0, -1], "further_charges_may_be_stable": true, "transition_levels": [{"charges": "0/-1", "above_valence_band_eV": null, "below_conduction_band_eV": null}], "formation_energy_with_fermi_level_at_valence_band_top_eV": {"0": null, "-1": 1.27, "-2": 2.02, "-3": 2.49}, "formation_energy_with_fermi_level_in_mid_gap_eV": 0.96, "growth_for_these_energies": {"favours_the_defect": "most", "chemical_potentials_from_elements_at_0_K_eV": {"Ni": -0.52, "Sb": -0.17}, "in_equilibrium_with": ["solid Sb₂Te₃ from the Materials Project", "solid NiTe₂ from the Materials Project", "solid Ni₂SbTe₂ from the Materials Project"]}, "unpaired_electrons": {"-1": 2}}, "bader_charges": {"method": "Bader's partition of r²SCAN+rVV10's density in our DFT code, on VASP's structures and spins, in units of e. They are usually much smaller than formal charges.", "by_the_cell's_charge": {"−1": {"guest": 0.46, "atom_that_it_replaces": 0.6, "nearest_neighbours": [{"element": "Te", "count": 6, "mean_charge": -0.5, "in_the_perfect_crystal": -0.48}]}}}, "second_code": {"method": "Our DFT code repeated the stable states in r²SCAN+rVV10 as single points on VASP's structures and spins, with its own PAW files and its own energies of the elements. It then searched each for a lower electronic state, with the spin free and the atoms held. The structures, the band edges, any change in a larger supercell and any hydrogen-like estimate are taken from the first calculation, so those aren't checked.", "formation_energy_from_the_elements_in_mid_gap": {"VASP_eV": 0.63, "dft_eV": 0.61, "difference_as_percent": -1.9}, "search_by_charge": {"−1": "It found no state more than 0.05 eV lower."}}}, "HSE06": {"method": {"name": "HSE06 supercell at one k-point, with the atoms relaxed from where r²SCAN+rVV10 left them after a search in PBEsol, and corrected for its size, with r²SCAN+rVV10's changes of energy in a larger supercell of 100 atoms at four k-points", "program": "Our DFT code, after the semilocal runs in VASP 6.6.1, with our own scripts for the search, the relaxations and the size correction", "known_error": "As it's run here, against 45 measured levels of 3d metals on a site (19 in Si or Ge), this method was 0.18 eV off on average, or 16% of the gap (101% at worst), where guessing mid-gap is 24% off. Any that it didn't find in the gap (7) count as at its edge. That missed our pass mark, since it often mistook the change from one guest to another. As it's run here, 30 levels of 3d metals were 0.18 eV from measured ones on average, or 21% of their mean depth. Any that it didn't find in the gap (5) count as at its edge. For impurities of all sorts it missed our pass mark in Ge, since it lacked over a fifth of the levels and it often mistook the change from one guest to another: 30 levels were 24% of the gap off on average, and mostly too high. The tests of the method as it's run here weren't blind: the calculation, and our rules for which values count, were refined after results on those cases had been seen, though nothing was fitted to them."}, "values": {"host_band_gap_eV": 0.63, "stable_charges": [0, -1], "further_charges_may_be_stable": true, "transition_levels": [{"charges": "0/-1", "above_valence_band_eV": null, "below_conduction_band_eV": null}]}}, "DD-RSH-CAM": {"method": {"name": "DD-RSH-CAM supercell at one k-point, with the atoms relaxed from where r²SCAN+rVV10 left them after a search in PBEsol, and also from where the other hybrid did, and corrected for its size, with r²SCAN+rVV10's changes of energy in a larger supercell of 100 atoms at four k-points", "program": "Our DFT code, after the semilocal runs in VASP 6.6.1, with our own scripts for the search, the relaxations and the size correction", "known_error": "As it's run here, against 42 measured levels of 3d metals on a site (19 in Si or Ge), this method was 0.23 eV off on average, or 19% of the gap (89% at worst), where guessing mid-gap is 24% off. Any that it didn't find in the gap (7) count as at its edge. That missed our pass mark, since it often mistook the change from one guest to another. It gave no value for 3 more. As it's run here, 27 levels of 3d metals were 0.44 eV from measured ones on average, or 51% of their mean depth. We count that as a miss. Any that it didn't find in the gap (7) count as at its edge. It gave no value for 3 more, which may be the harder ones. For impurities of all sorts it missed our pass mark in Ge, since it lacked over a fifth of the levels and it often mistook the change from one guest to another: 30 levels were 23% of the gap off on average, and mostly too high. The tests of the method as it's run here weren't blind: the calculation, and our rules for which values count, were refined after results on those cases had been seen, though nothing was fitted to them."}, "values": {"host_band_gap_eV": 0.47, "stable_charges": [0, -1], "further_charges_may_be_stable": true, "transition_levels": [{"charges": "0/-1", "above_valence_band_eV": null, "below_conduction_band_eV": null}]}}}, "agreement": "The functionals r²SCAN+rVV10, HSE06 and DD-RSH-CAM agree that this defect can turn negative (an acceptor level), and that it is stable at a charge of 0 and −1. A level counts here however deep it is, and needn't dope the crystal. Further charges may be stable in each. No level has a value in two of them. Levels that aren't settled in r²SCAN+rVV10, HSE06 and DD-RSH-CAM are left out of this comparison, and may differ more. These results aren't independent: the hybrids start from r²SCAN+rVV10's structures and spins, or from each other's, and try no other charge, and r²SCAN+rVV10 takes HSE06's band edges.", "formation_energy_from_the_elements_in_mid_gap": {"about": "The guest comes from its element at 0 K, and any atom that it replaces returns to its own, so no compound limits their chemical potentials. The Fermi level is in the middle of HSE06's gap, and each method has its own lowest charge there. The elements have r²SCAN's structures and magnetic orders in each method, but for weak moments and moves worth under 0.05 eV, and any change that r²SCAN found in a larger supercell is added in each. Unless it's noted otherwise, the r²SCAN and rev-vdW-DF2 values are VASP's, shifted by our DFT code's difference from it on single points in r²SCAN. The HSE06 value comes from the same code and supercells as its levels, with no dispersion forces. The rev-vdW-DF2 value comes from single points in VASP on r²SCAN's structures and spins, at each charge within 0.5 eV of the lowest in r²SCAN. HSE06's and rev-vdW-DF2's formation energies haven't been checked against measurements.", "r²SCAN+rVV10": {"program": "VASP, shifted towards our DFT code", "charge": -1, "energy_eV": 0.61}, "HSE06": {"no_value": "It isn't settled in this method."}, "rev-vdW-DF2": {"program": "VASP, shifted towards our DFT code", "charge": -1, "energy_eV": 0.95}, "agreement": {"on_the_sign": "they agree", "spread_eV": 0.34, "spread_as_percent_of_the_mean_size": 44}}, "explaining_quantities": {"about": "These are for the first supercell, and the charges that came out stable, except those whose energy is only an estimate. Each functional relaxes from the last one's structure, and stops once it's predicted to gain under 8 meV more (16 in r²SCAN, after its first step), so distances may be a few hundredths of an Å off its own minimum, or still the last one's. One k-point can split bonds that should be equal, by as much as 6% for a soft centre in a narrow gap, and so a splitting of that size doesn't show a real distortion. A guest's move off its site may be false too. Orbitals are Kohn–Sham ones at the supercell's one k-point, which misses the band edges, and count from that functional's own valence-band top with no correction for the cell's charge, so they aren't transition levels. The nearest atoms needn't all be bonded.", "host_band_edges_on_r²SCAN+rVV10's_structure_with_the_mean_potentials_aligned": {"r²SCAN+rVV10": {"valence_band_top_eV": 0.0, "conduction_band_bottom_eV": 0.44}, "HSE06": {"valence_band_top_eV": -0.16, "conduction_band_bottom_eV": 0.44}}, "host_static_permittivity_in_r²SCAN_principal_values": [27.1, 157.0, 159.9], "r²SCAN+rVV10": {"moments_and_shares": "within VASP's atomic spheres", "nearest_atoms_of_the_replaced_atom_Å": {"Te": [2.98, 3.01, 3.02, 3.19, 3.2, 3.22]}, "by_charge": {"-1": {"nearest_atoms_Å": {"Te": [2.7, 2.71, 2.72, 2.81, 2.83, 3.12]}, "guest_off_its_site_Å": 0.17, "largest_move_of_a_host_atom_Å": 0.42, "the_cell's_moment_μB": 2, "moment_on_the_guest_μB": 1.22, "highest_filled_orbital": {"eV": -0.2, "percent_on_the_guest": 8}, "lowest_empty_orbital": {"eV": 0.54, "percent_on_the_guest": 57}}}}, "HSE06": {"moments_and_shares": "Hirshfeld's and Voronoi's, in our DFT code", "nearest_atoms_of_the_replaced_atom_Å": {"Te": [2.96, 2.99, 3.0, 3.18, 3.2, 3.21]}, "by_charge": {"-1": {"is_settled": false, "nearest_atoms_Å": {"Te": [2.77, 2.78, 2.78, 2.85, 2.88, 3.16]}, "guest_off_its_site_Å": 0.15, "largest_move_of_a_host_atom_Å": 0.33, "the_cell's_moment_μB": 2, "moment_on_the_guest_μB": 1.45, "highest_filled_orbital": {"eV": -0.22, "percent_on_the_guest": 1}, "lowest_empty_orbital": {"eV": 0.96, "percent_on_the_guest": 3}}}}, "DD-RSH-CAM": {"moments_and_shares": "Hirshfeld's and Voronoi's, in our DFT code", "nearest_atoms_of_the_replaced_atom_Å": {"Te": [2.97, 3.0, 3.01, 3.19, 3.2, 3.22]}, "by_charge": {"-1": {"is_settled": false, "nearest_atoms_Å": {"Te": [2.84, 2.84, 2.85, 2.92, 2.94, 3.19]}, "guest_off_its_site_Å": 0.12, "largest_move_of_a_host_atom_Å": 0.25, "the_cell's_moment_μB": 2, "moment_on_the_guest_μB": 1.79, "highest_filled_orbital": {"eV": -0.25, "percent_on_the_guest": 1}, "lowest_empty_orbital": {"eV": 0.79, "percent_on_the_guest": 1}}}}}, "structure": {"host": {"relaxed_in": "r²SCAN+rVV10", "relaxed_by": "our DFT code", "cell": {"a": 7.526, "b": 4.339, "c": 10.692, "beta": 103.61}, "sites": [["Bi", "2m", 0.3967, 0, 0.1951], ["Sb", "2n", 0.1013, 0.5, 0.8084], ["Te", "1a", 0, 0, 0], ["Te", "1e", 0.5, 0.5, 0], ["Te", "2m", 0.2064, 0, 0.646], ["Te", "2n", 0.2771, 0.5, 0.3604]], "starting_structure": "an ordered model of a disordered alloy, made by putting other elements into a structure from the Materials Project or the Crystallography Open Database and relaxing it with the learned potential PET-OMat"}, "defect_in_r²SCAN+rVV10": {"supercell_vectors_Å": [[-7.526, 8.678, 0.004], [5.016, 4.339, 10.388], [2.51, 8.678, -10.393]], "the_16_nearest_atoms_from_the_guest_by_charge_Å": {"-1": [["Te", 1.13, 1.89, -1.57], ["Te", 1.12, -1.91, -1.57], ["Te", -2.14, 0.0, -1.68], ["Te", -1.04, 1.96, 1.72], ["Te", -1.06, -1.98, 1.73], ["Te", 2.52, 0.0, 1.83], ["Bi", -3.63, 2.14, -0.17], ["Bi", -3.64, -2.15, -0.18], ["Sb", 0.06, 4.23, -0.15], ["Sb", 0.09, -4.26, -0.13], ["Bi", 3.83, 2.14, -0.17], ["Bi", 3.82, -2.17, -0.18], ["Sb", -2.39, 0.0, 3.83], ["Bi", 1.34, 2.19, 3.88], ["Bi", 1.34, -2.18, 3.89], ["Te", -2.34, -4.32, -1.91]]}}}, "notes": {"on all the methods": ["Charges from +1 to −3 were calculated, in a supercell of 50 atoms whose images lie 11.5 Å apart. There, at one mean-value k-point, away from Γ, VASP relaxed 93 defect structures with PBEsol, and then, with r²SCAN+rVV10, the best at each charge that the defect held. A relaxation stops, often at its first step in the second functional, once it is predicted to gain under 4 meV more in the first or 8 meV in the second (16 after its first step), and that gain is counted. One that runs out of steps may have up to 50 meV left. The size correction (after Kumagai and Oba) uses a static permittivity of 27 to 160 by axis. Across a direct gap of only 0.47 eV that permittivity may be too large, and so the correction too small. It may also be unconverged. Of the structures in PBEsol, 44 began from random distortions, at charges of +1, 0, −1, −2 and −3, and one of these came to no usable end. Where PBEsol left other forms near the best there, the lowest few were relaxed in r²SCAN+rVV10 too. Last, four in PBEsol began from the best structure of a nearby charge. That stage found no clearly lower state that is counted. Since the first supercell's size can decide between close structures, four more of them, at charges of −1, −2 and −3, were relaxed in r²SCAN+rVV10 in a larger one too. No clearly lower state came of that.", "Only the nearest neighbours are listed, so longer bonds may be left out.", "Every value leaves out spin–orbit coupling, which in r²SCAN+rVV10 narrows the host's gap by 0.35 eV (78%).", "The host was relaxed with its symmetry kept. On a coarser k-mesh that both codes took, VASP's gap with the supercell's PAW files differs from our DFT code's in HSE06 by −0.069 eV (−11.4%), and in DD-RSH-CAM by −0.055 eV (−11.9%). The conduction-band bottom is set by our DFT code's gap, so depths below it from VASP's cells would change by as much against VASP's own.", "DD-RSH-CAM's share of exact exchange comes from the electronic permittivity in r²SCAN, and wasn't made self-consistent. Fitted to the screening in the random-phase approximation on r²SCAN's bands, its inverse range is 1.17 Å⁻¹.", "Spin–orbit coupling closes the host's gap in r²SCAN, or nearly does, and may invert its bands, so that gap's change may understate how far the edges move.", "The search can still miss a lower structure. In 91 settled defects of a random sample, twelve further random starting structures at each charge that they held lowered the least energy at some Fermi level by over 0.1 eV in 11, in r²SCAN's first supercell. The median of those falls was 0.4 eV (17% of the gap), and the largest 1.9 eV. Counting unstable charges too, 27 of 424 states fell by over 0.1 eV. This record's values include no such further random structures.", "To scale any error here, 0.1 eV is 17% of this crystal's gap in HSE06. The tests and other runs of ours that the methods' notes cite mostly used earlier builds of the programs."], "on r²SCAN+rVV10": ["Aligned by the mean electrostatic potential, HSE06's valence-band top lies 0.16 eV below r²SCAN+rVV10's, and its conduction-band bottom 0.01 eV above r²SCAN+rVV10's, whose gap is 0.44 eV with the supercell's settings. Unless it is said below, a deep level stays put while those edges move, so its depth changes by that edge's shift.", "With r²SCAN+rVV10, VASP also relaxed the states that are stable or nearly so in a larger supercell, of 100 atoms whose images lie 15.1 Å apart, and corrected them likewise. That changed their energies by +0.14 eV at 0, +0.05 eV at −1, +0.11 eV at −2 and +0.17 eV at −3. In that cell they and the perfect crystal were last relaxed with four k-points in place of one, which by itself changed their energies by up to 0.04 eV. The results include those changes, while the structures are the first cell's. Any other charge takes the change of the nearest one that was repeated. Counting from the valence-band top, the first cell alone gave (0/−1) at 0.02 eV; (−1/−3) at 0.55 eV.", "The level (0/−1) isn't given: a further hole may well be held like the one before it, but this method can't show how deeply. It isn't known whether the defect can turn positive.", "At a charge of −1, with two unpaired electrons and 72% of the atoms' spin on one Ni, it has 6 Te at 2.70 to 3.12 Å, where Sb had 6 Te at 2.99 to 3.21 Å.", "At a charge of −3 it or the atoms near it can rearrange, but the best such structure that was found misses being stable by 0.01 eV where it comes nearest: it has 3 Te at 2.47 to 2.54 Å, 1 Sb at 2.67 Å and 1 Bi at 2.74 Å, where Sb had 6 Te at 2.99 to 3.21 Å (of which 3 Te are now 4.40 to 4.54 Å away), and lies 1.8 Å off the site.", "These energies put the crystal 2 meV per atom above its competing phases of other formulas, which is within the functional's error, so it is taken as level with them, which narrows the chemical potentials' range or fixes them.", "Where Ni has a partly filled d or f shell, its levels are less sure, since r²SCAN misplaces such a shell.", "These further numbers aren't settled. By r²SCAN+rVV10's own states, at +1, 0, −1, −2 and −3, (0/−1) lies 0.07 eV inside the valence band.", "These numbers aren't settled, and are only for information. With the Fermi level at the valence-band top, the formation energy came out at 1.26 eV or less at a charge of 0. A bound isn't a run's energy, but that of the next charge with a weakly bound carrier added.", "With the Fermi level at the valence-band top, the formation energy is 1.79 eV at a charge of +1. By these runs that charge is never stable, and in a larger cell the defect may not keep it.", "The chemical potentials rest on energies at 0 K in r²SCAN+rVV10, by our DFT code, of the elements, the host and any competing phases, each relaxed within its symmetry and searched for lower magnetic states in small cells. Those phases were picked from lists of known and predicted crystals by earlier calculations and learned potentials' estimates, so one may have been missed. Unmeasured cells that seem to be only the host with a little of the guest weren't counted."], "on HSE06": ["Our DFT code then relaxed the perfect cell and six of the defect's structures in HSE06, on the same lattice but without dispersion forces. The perfect cell's atoms moved by up to 0.05 Å, which gained 0.05 eV, and the defect's structures were given the same moves beforehand. The valence-band top and the gap of 0.63 eV are HSE06's by our DFT code for the crystal's own cell, whose atoms were relaxed likewise, but on a k-mesh and with its symmetry kept. That widened the gap by 0.03 eV.", "At each structure's end our DFT code searched for a lower electronic state, with the net spin free. The atoms were held in that search, so it can miss a state that is lower only once they have moved. At a charge of +1 the state that counts is that search's, with opposed moments and no net spin, and lies 0.39 eV below the state with no net spin from which the search began, which is part of its gain on relaxing.", "With r²SCAN+rVV10, VASP also relaxed the states that are stable or nearly so in a larger supercell, of 100 atoms whose images lie 15.1 Å apart, and corrected them likewise. That changed their energies by +0.14 eV at 0, +0.05 eV at −1, +0.11 eV at −2 and +0.17 eV at −3. In that cell they and the perfect crystal were last relaxed with four k-points in place of one, which by itself changed their energies by up to 0.04 eV. HSE06 wasn't run in that cell, and its energies at those charges are given the same changes. Any other charge takes the change of the nearest one that was repeated.", "As the Fermi level rises through the gap, the defect's charge goes from 0 to −1. (0/−1) isn't settled: at a charge of 0, a further hole may well be held like the one before it, but this method can't show by how much. It isn't known whether the defect can turn positive.", "Counting from the valence-band top, the study from r²SCAN+rVV10's energies, in HSE06's gap of 0.60 eV on r²SCAN's structure, has (0/−1) not settled.", "At a charge of −1, with two unpaired electrons and 72% of the atoms' spin on one Ni, it has 6 Te at 2.77 to 3.16 Å, where Sb had 6 Te at 2.96 to 3.20 Å.", "At a charge of −3 it can rearrange, but the best such structure that was found misses being stable by 0.48 eV where it comes nearest: it has 3 Te at 2.47 to 2.56 Å, 1 Sb at 2.63 Å and 1 Bi at 2.74 Å, where Sb had 6 Te at 2.96 to 3.20 Å (of which 3 Te are now 4.43 to 4.62 Å away), and lies 1.8 Å off the site.", "In HSE06 some of the charge is in a band at a charge of 0, so that state is left out.", "The defect's own relaxation in HSE06 gained 0.47 eV at +1, 0.07 eV at −1, 0.09 eV at −2 and 0.05 eV at −3.", "Where Ni has a partly filled d or f shell, its levels are less sure, since its starting structures and spins come from semilocal functionals, and a hybrid too can misplace such a shell.", "These further numbers aren't settled. A state at a charge of 0 isn't counted, since some of the charge is in a band. If it is counted, then by HSE06's own states, at +1, 0, −1, −2 and −3, (0/−1) lies 0.21 eV inside the valence band. The energy of so spread a hole depends on the cell. At its one k-point, the perfect crystal's highest filled level lies 0.21 eV below the valence-band top, and the hole gains up to 0.08 eV by exchange with itself."], "on DD-RSH-CAM": ["Our DFT code then relaxed the perfect cell and seven of the defect's structures in DD-RSH-CAM, on the same lattice but without dispersion forces. The perfect cell's atoms moved by up to 0.02 Å, which gained 0.00 eV, and the defect's structures were given the same moves beforehand. The valence-band top and the gap of 0.47 eV are DD-RSH-CAM's by our DFT code for the crystal's own cell, whose atoms were relaxed likewise, but on a k-mesh and with its symmetry kept. That widened the gap by 0.01 eV. DD-RSH-CAM's share of exact exchange falls from 100% at short range to 3% at long range, which is the inverse of the crystal's electronic permittivity, and is half way between at 0.4 Å.", "At each structure's end our DFT code searched for a lower electronic state, with the net spin free. The atoms were held in that search, so it can miss a state that is lower only once they have moved. At a charge of −2 it found a state 0.50 eV lower, with a net moment of 1.0 μB, which isn't counted, since a carrier is in a band or a wide orbital there, which gains too much by exchange with itself in so small a cell. At a charge of −3 it found a state 0.87 eV lower, with a net moment of 2.0 μB, which isn't counted, since a carrier is in a band or a wide orbital there, which gains too much by exchange with itself in so small a cell.", "At a charge of −3 the defect was also relaxed from the structure and spin that it has in HSE06, which gave the state that counts, whose gain on relaxing is from there.", "With r²SCAN+rVV10, VASP also relaxed the states that are stable or nearly so in a larger supercell, of 100 atoms whose images lie 15.1 Å apart, and corrected them likewise. That changed their energies by +0.14 eV at 0, +0.05 eV at −1, +0.11 eV at −2 and +0.17 eV at −3. In that cell they and the perfect crystal were last relaxed with four k-points in place of one, which by itself changed their energies by up to 0.04 eV. DD-RSH-CAM wasn't run in that cell, and its energies at those charges are given the same changes. Any other charge takes the change of the nearest one that was repeated.", "As the Fermi level rises through the gap, the defect's charge goes from 0 to −1. (0/−1) isn't settled: at a charge of 0, a further hole may well be held like the one before it, but this method can't show by how much. It isn't known whether the defect can turn positive.", "Counting from the valence-band top, the study from r²SCAN+rVV10's energies, in HSE06's gap of 0.6 eV, has (0/−1) not settled.", "At a charge of −1, with two unpaired electrons and 90% of the atoms' spin on one Ni, it has 6 Te at 2.84 to 3.19 Å, where Sb had 6 Te at 2.98 to 3.21 Å.", "In DD-RSH-CAM some of the charge is in a band at a charge of +1 and 0, so those are left out.", "The defect's own relaxation in DD-RSH-CAM gained 0.20 eV at −1, 0.22 eV at −2 and 0.12 eV at −3.", "Where Ni has a partly filled d or f shell, its levels are less sure, since its starting structures and spins come from semilocal functionals, and a hybrid too can misplace such a shell.", "These further numbers aren't settled. A state at a charge of 0 isn't counted, since some of the charge is in a band. If it is counted, then by DD-RSH-CAM's own states, at +1, 0, −1, −2 and −3, (0/−1) lies 0.26 eV inside the valence band. The energy of so spread a hole depends on the cell. At its one k-point, the perfect crystal's highest filled level lies 0.23 eV below the valence-band top, and the hole gains up to 0.06 eV by exchange with itself."]}, "run_times": ["HSE06 single point, with a search for lower states, in our DFT code (50 atoms): 312 s on 8 vCPUs (AMD EPYC).", "HSE06 relaxation, with a search for lower states, in our DFT code, 7 runs (50 atoms): 275 to 3,099 s each on 8 vCPUs (AMD EPYC, Intel Xeon).", "HSE06 band edges of the host in our DFT code, 2 runs (10 atoms): 15 to 25 s each on 16 vCPUs (Intel Xeon).", "HSE06 relaxation of the host's own cell in our DFT code (10 atoms): 47 s on 8 vCPUs (AMD EPYC).", "DD-RSH-CAM single point, with a search for lower states, in our DFT code (50 atoms): 811 s on 8 vCPUs (Intel Xeon).", "DD-RSH-CAM relaxation, with a search for lower states, in our DFT code, 10 runs (50 atoms): 355 to 16,622 s each on 8 vCPUs (AMD EPYC, Intel Xeon).", "DD-RSH-CAM band edges of the host in our DFT code, 2 runs (10 atoms): 16 to 29 s each on 16 vCPUs (Intel Xeon).", "DD-RSH-CAM relaxation of the host's own cell in our DFT code (10 atoms): 58 s on 8 vCPUs (AMD EPYC).", "HSE06 single point of a reference in our DFT code, 2 runs (1 to 2 atoms): 64 to 94 s each on 8 vCPUs (AMD EPYC, Intel Xeon).", "r²SCAN+rVV10 single point, with a search for lower states, in our DFT code, 2 runs (50 atoms): 117 to 153 s each on 8 vCPUs (AMD EPYC, Intel Xeon).", "r²SCAN+rVV10 single point of a reference in our DFT code, 2 runs (1 to 2 atoms): 5 to 8 s each on 8 vCPUs (AMD EPYC, Intel Xeon)."]}